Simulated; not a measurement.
{"formula": "Na3(CO3)F", "space_group": "R-3c", "property": "band gap", "method": {"name": "HSE06, without phonons or spin–orbit coupling, but for the values that name the coupling", "program": "dft"}, "values": {"band_gap_eV": 6.35, "gap_type": "direct", "valence_top_at": "Γ", "conduction_bottom_at": "Γ", "least_direct_gap_eV": 6.35, "band_gap_with_spin_orbit_eV": 6.35}, "structure": {"cell": {"a": 6.647, "c": 14.029}, "sites": [["Na", "18e", 0.4276, 0, 0.25], ["C", "6a", 0, 0, 0.25], ["O", "18e", 0.8057, 0, 0.25], ["F", "6b", 0, 0, 0]], "relaxed_in": "r²SCAN", "starting_structure": "a calculated one, made by putting other elements into a structure from the Materials Project or the Crystallography Open Database and relaxing it with the learned potential PET-OMat"}, "ground_state": {"method": "r²SCAN", "program": "dft", "energy_above_hull_meV_per_atom": 7, "band_gap_eV": 5.14, "magnetic_order": "none"}, "notes_on_the_results": {"notes": ["Spin–orbit coupling doesn't change the gap in r²SCAN on this structure, and so is taken not to change HSE06's."], "on_the_method": {"known_error": "In our tests on 19 crystals other than halides to which it gave over 6 eV, HSE06 missed the measured gap, mostly an edge of absorption, by 0.65 eV on average, and was usually too narrow."}}, "run_times": {"this_property": ["HSE06 single point with band energies (16 atoms, 3×3×3 k-mesh, bands at 3 k-points): 11 s on 16 vCPUs (Intel Xeon).", "r²SCAN+SOC single point with band energies (16 atoms, 4×4×4 k-mesh, with a search for the band edges over many further k-points): 7 s on 16 vCPUs (Intel Xeon).", "Together these used 4.8 vCPU-minutes.", "Of these, the runs added for a study of the band edges with spin–orbit coupling (methods run: r²SCAN+SOC) used 1.9 vCPU-minutes.", "A calculation may also rest on runs that weren't added for it."]}}